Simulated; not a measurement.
{"property": "migration barrier of a dopant or an impurity", "host": "Ta", "host_structure": "bcc", "guest": "Au", "defect": "Au on a site of Ta, paired with a vacancy of Ta", "definition": "The highest point of the lowest path that was found on which the guest can travel without end in at least one direction, counted from the defect's lowest form (a form is a relaxed local minimum). As for diffusion in equilibrium, the path needn't pass through that form, though a guest that starts there has to get out of it first. Only paths on which the vacancy stays within 4.7 Å of the guest's site count, so the path has any way that the vacancy needs round the guest as well as their exchange. It leaves out the energy to form the vacancy.", "method": "Plane-wave PAW DFT in our DFT code, on the host's r²SCAN lattice, with the supercell fixed and all atoms free. Forms were relaxed from many starts and joined by climbing-image elastic bands, in r²SCAN at 420 eV, in 128 sites with 2×2×2 k-points. In all it took 8 relaxations and 9 bands in r²SCAN. r²SCAN's barrier is from single points on the deciding structures, at 520 eV with 4×4×4 k-points. It has no spin polarisation. There is no zero-point, thermal, spin–orbit or added dispersion term.", "known_errors": "r²SCAN missed 10 measured activation energies of solutes in Cu and Al by 0.23 eV on average (at worst 0.56 too low). No other host was checked. The search can miss a lower form or path. A second one, with other random starts and twice the effort, moved 3 of 97 barriers by over 0.1 eV. VASP, on the same structures, came within 0.02 eV of 18 r²SCAN barriers of closed-shell defects in hosts with a gap, on average, and 0.11 at worst.", "migration_barrier_eV": {"r2SCAN": 1.43}, "r2SCAN_barrier_is_for_travel": "in all three dimensions", "highest_hop_in_which_the_guest_moves": {"top_over_the_lowest_form_eV": {"r2SCAN": 1.43}, "top_over_its_own_lower_end_in_r2SCAN_as_relaxed_eV": 1.13}, "diffusion_by_thermal_vacancies": {"about": "The activation energy is the formation energy, less the binding (positive if they attract), plus the migration barrier, all in r²SCAN.", "r2SCAN_vacancy_formation_eV": 3.05, "r2SCAN_binding_of_the_lowest_pair_eV": 0.29, "r2SCAN_activation_energy_eV": 4.18}, "directions": {"about": "These are r²SCAN's as relaxed, and those by extent count from form A. Directions and planes are in the conventional cell, and stand for their equivalents, which together may span more dimensions than one path does. All but the lowest had a lighter search, and so are upper bounds.", "r2SCAN_barriers_by_extent_of_travel_eV": {"in all three dimensions": 1.45}}, "path": {"about": "Structures and energies here are r²SCAN's as relaxed, before the final single points, and energies count from form A. A letter stands for all of a form's copies by symmetry, and a hop may be taken either way. Up to five of the lowest forms are listed, with those on the path. Other atoms than those named may lie well off their sites.", "forms": {"A": {"r2SCAN_energy_eV": 0.0, "is": "Au on a site of Ta, with a site of Ta empty 3.3 Å from its own. Nearest to the guest are 8 Ta at 2.88 to 2.89 Å and 5 Ta at 3.28 to 3.29 Å."}, "B": {"r2SCAN_energy_eV": 0.31, "is": "Au on a site of Ta, with a site of Ta empty 2.9 Å from its own. Nearest to the guest are 7 Ta at 2.89 to 2.90 Å and 6 Ta at 3.23 to 3.33 Å."}, "C": {"r2SCAN_energy_eV": 0.39, "is": "Au on a site of Ta, with a site of Ta empty 4.7 Å from its own. Nearest to the guest are 8 Ta at 2.89 to 2.96 Å and 6 Ta at 3.30 to 3.33 Å."}}, "hops": [{"hop": 1, "between": ["B", "A"], "largest_moves": "Ta by 2.6 Å", "r2SCAN_energies_along_it_eV": [0.31, 0.49, 0.85, 1.02, 0.79, 0.27, 0.0]}, {"hop": 2, "between": ["B", "B"], "largest_moves": "Au by 2.9 Å", "r2SCAN_energies_along_it_eV": [0.31, 0.62, 1.27, 1.45, 1.33, 0.98, 0.52, 0.31], "is_the_highest": true}], "a_sequence_of_hops_that_repeats": [1, 2, 1], "at_the_highest_saddle": "Nearest to the guest are 6 Ta at 2.81 Å and at least 6 Ta at 3.46 Å."}, "r2SCAN_as_relaxed_by_sites_in_the_supercell_eV": {"128": 1.45}, "structures": {"about": "The cells are the host's r²SCAN ones. The atoms are those within 4.5 Å of the guest, in Å from it, as r²SCAN relaxed them. The saddle needn't lie beside the lowest form.", "space_group": "Im-3m (229)", "conventional_cell_ang": [[3.305, 0.0, 0.0], [0.0, 3.305, 0.0], [0.0, 0.0, 3.305]], "supercell_ang": [[0.0, 13.219, 0.0], [13.219, 0.0, 0.0], [0.0, 0.0, -13.219]], "lowest_form": ["Au 0.00 0.00 0.00", "Ta -1.63 -1.68 -1.68", "Ta -1.63 -1.68 1.68", "Ta -1.63 1.68 -1.68", "Ta -1.63 1.68 1.68", "Ta 1.79 -1.60 -1.60", "Ta 1.79 -1.60 1.60", "Ta 1.79 1.60 1.60", "Ta 1.79 1.60 -1.60", "Ta -3.28 0.00 0.00", "Ta 0.05 -3.29 0.00", "Ta 0.05 0.00 -3.29", "Ta 0.05 3.29 0.00", "Ta 0.05 0.00 3.29"], "highest_saddle": ["Au 0.00 0.00 0.00", "Ta 2.57 -0.80 0.80", "Ta 0.80 0.80 2.57", "Ta -2.57 0.80 -0.80", "Ta -0.80 -0.80 -2.57", "Ta 0.80 -2.57 -0.80", "Ta -0.80 2.57 0.80", "Ta 0.76 -2.39 2.39", "Ta 2.39 -0.76 -2.39", "Ta -2.39 -2.39 -0.76", "Ta 2.39 2.39 0.76", "Ta -2.39 0.76 2.39", "Ta -0.76 2.39 -2.39", "Ta -2.40 -2.40 2.40", "Ta 2.40 2.40 -2.40", "Ta -0.81 -4.21 0.81", "Ta -0.81 -0.81 4.21", "Ta -4.21 -0.81 0.81", "Ta 0.81 0.81 -4.21", "Ta 4.21 0.81 -0.81", "Ta 0.81 4.21 -0.81"]}, "warnings_in_any_run_including_those_set_aside": {"cutoff_below_recommended": "The cutoff of 420 eV is below the recommended 500 eV."}, "run_times": ["a stretch of the search, which is many r²SCAN relaxations and elastic bands, in our DFT code (127 atoms): 6,256 s on 32 vCPUs (AMD EPYC).", "r²SCAN single point, at the higher cutoff and on the finer mesh, in our DFT code, 2 runs (127 atoms): 507 to 559 s each on 16 vCPUs (AMD EPYC).", "r²SCAN relaxation and single point of a cell without the pair, in our DFT code, 3 runs (127 to 128 atoms): 562 to 767 s each on 16 vCPUs (AMD EPYC)."]}